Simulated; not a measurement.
{"formula": "AgNiF3", "space_group": "Pm-3m", "property": "electric field gradients and quadrupole couplings", "method": {"name": "r²SCAN+U (U = 2.4 eV on Ni)", "program": "dft", "known_error": "In our tests on 74 crystals, none a known magnet or with a U, 83 quadrupole couplings lay typically 10% from the measured ones, but small ones can be far off, and in four salts with nearly degenerate d orbitals Fe's Mössbauer splittings were mostly 1.6 to 3 times too large."}, "notes": ["The gradients are for atoms at rest. Vzz is the tensor's principal value of largest size.", "The gradients are those of the magnetic state, whose order, uneven filling of the orbitals or slight distortion can give a site a gradient or an asymmetry that the structure's symmetry forbids. Where it makes a site's atoms differ, the largest is given.", "The remaining notes are on the crystal's structure and ground state.", "In our tests on five chlorides and bromides, the gap in r²SCAN with a U was up to 1.5 eV too narrow. We have tested no fluoride, whose gap may be several eV too narrow.", "r²SCAN+U can choose the wrong magnetic order, or give one to a crystal that really has none."], "caution": "The crystal's structure or ground state is in some doubt; see the notes after the results.", "values": {"sites": {"Ag": {"Vzz_1e21_V_per_m2": 0.0}, "Ni": {"Vzz_1e21_V_per_m2": 0.0}, "F": {"Vzz_1e21_V_per_m2": 8.61, "asymmetry": 0.0, "Vzz_axis": "along ⟨100⟩ (towards a neighbouring Ni)"}}}, "structure": {"cell": {"a": 3.948}, "sites": [["Ag", "1a", 0, 0, 0], ["Ni", "1b", 0.5, 0.5, 0.5], ["F", "3c", 0, 0.5, 0.5]], "relaxed_in": "r²SCAN+U (U = 2.4 eV on Ni)", "starting_structure": "a calculated one from the Alexandria database"}, "ground_state": {"method": "r²SCAN+U", "program": "dft", "energy_above_hull_meV_per_atom": 27, "magnetic_order": "antiferromagnetic"}, "notes_on_the_results": {"notes": ["Among the atoms of F, Vzz lies along 3 different directions.", "By Löwdin's projections, F's p orbital along the axis of Vzz holds 1.84 electrons, and the two across it 1.95 each on average. These counts move charge from anions to cations, so they compare only between sites with like neighbours, and to about 0.03 electron. In our tests an imbalance of under 0.2 electron followed the gradient poorly.", "The remaining notes are on the crystal's structure and ground state.", "The crystal lies 27 meV per atom above another structure of this formula, one from our own calculations in space group Pnma."]}, "run_times": {"this_property": ["r²SCAN+U single point with electric field gradients (10 atoms, 7×7×7 k-mesh, spin-polarised): 18 s on 4 vCPUs (AMD EPYC).", "r²SCAN+U single point (10 atoms, 7×7×7 k-mesh, spin-polarised): 19 s on 4 vCPUs (AMD EPYC).", "Together these used 2.5 vCPU-minutes."]}}